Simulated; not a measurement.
{"title": "HF breaking the Ge–Ge back bond of (*Ge)(*GeF)₂GeF, on Ge(110), with one F on each top Ge atom", "sort": "cleavage of a back bond", "process": "chemical etching, by neutral molecules or atoms in a vacuum, with no ions, light or solvent", "equation": "(*Ge)(*GeF)₂GeF + HF(g) → (*GeF)₂GeF₂ + *GeH", "notation": "A star marks an atom that is bound to the rest of the solid, a dot a dangling bond, and (g) one molecule or atom in the gas.", "surface": "Ge(110), with one F on each top Ge atom. It was made from the H-ended face, with F in place of each H.", "molecules": ["HF, hydrogen fluoride"], "series": [{"series": "A molecule breaks one of a surface atom's bonds (the proton's relay: none; the surface: Ge(110), with one F on each top Ge atom; the site: 1; the bond: to *Ge (a back bond); the atom's end groups: F; the atom's bonds to the solid: 3)", "what_changes": "the etchant", "here": "HF"}, {"series": "A molecule breaks one of a surface atom's bonds (the etchant: HF; the proton's relay: none; the surface: Ge(110), with one F on each top Ge atom; the site: 1; the atom's end groups: F; the atom's bonds to the solid: 3; the kind of bond: one to the solid)", "what_changes": "the bond", "here": "to *Ge (a back bond)"}, {"series": "A molecule breaks one of a surface atom's bonds (the etchant: HF; the proton's relay: none; the atom's end groups: F; the atom's bonds to the solid: 3; the kind of bond: one to the solid)", "what_changes": "the surface and its site, and where an atom has unlike bonds the one that breaks", "here": "Ge(110), with one F on each top Ge atom; site 1; (*Ge)(*GeF)₂GeF; bond to *Ge (a back bond)"}, {"series": "A molecule breaks one of a surface atom's bonds (the etchant: HF; the proton's relay: none; the surface: Ge(110), with one F on each top Ge atom; the site: 1; the atom's end groups at first: F; the kind of bond: one to the solid; the earlier steps' gas: F₂)", "what_changes": "the number of earlier steps on that atom, and where an atom has unlike bonds the one that breaks", "here": "0, (*Ge)(*GeF)₂GeF, bond to *Ge (a back bond)"}], "method": {"slab": "The slab was cut from the bulk crystal, with 5 atomic layers and an H-capped back. The lowest layer and its H are held. For this record DFT relaxed all but the 24 held atoms of the slab's 84 (Ge₆₀H₁₂F₁₂), in a periodic cell of 12.00 by 11.31 Å at 90° (1.36 nm²) that is 25 Å high. The cell's sides and the held atoms' places were set beforehand, with our DFT code, another plane-wave PAW code.", "dft": "Plane-wave PAW DFT in VASP 6.6.1, with a cutoff of 500 eV, a 2×2 mesh of k-points shifted from Γ by 0.5 and 0.5 of a step, Gaussian smearing of 0.01 eV and a dipole correction. Each gas is one molecule in a box, at the same cutoff. The PAW datasets are VASP's F_GW_new, Ge_GW, Ge_d and H_GW, whose projectors are applied in real space on slabs. Of an element's two, the one with the d shell as valence is for its atoms in the bonds that the search named, those that leave, those bound to N, O or F before the step, and a gas's. Structures were converged on r²SCAN+rVV10's own forces, to 0.045 eV/Å unless a doubt says otherwise, by our optimiser, in which a learned potential only chooses the next point. Each energy is then a single point from a fresh start, with its total moment held at a whole number. Where a closed shell on a slab had orbitals that polarise easily, or a narrow gap, a start with opposed moments was tried too, and a triplet if that won, if the gap was narrow or, in r²SCAN+rVV10, if one atom had filled and empty levels close together. A molecule with a small gap was tried at other total moments. Other methods began from r²SCAN+rVV10's moments, and on a slab kept an open shell's total. The lowest state is given, and that search can miss a lower one. The values in HSE06-D3(BJ), rev-vdW-DF2 and RPBE are such single points on r²SCAN+rVV10's structures, and not those methods' own minima or saddles. RPBE has no dispersion term, so can put a state that dispersion binds, as it does a large adsorbed molecule, far too high. Short launches in RPBE start each run, seed its spins, and print the charges of r²SCAN+rVV10's orbitals, which they then hold still. Their energies and forces, of which VASP can warn, aren't used. HSE06's exact exchange is on VASP's coarser grid (PRECFOCK = Fast), which by an estimate puts about 1% of such cases off by 0.02 to 0.05 eV, or over 10% of a small value.", "search": "Paths were searched with the potential PET-MAD (PET-MAD-S 1.6, learned from r²SCAN without spin), with D3(BJ) added. From 1 choice of reacting atoms it relaxed 102 poses with the bonds half made, tried to climb from 8 of them to saddles, and drove the bonds from 10 other starts, and found 9 paths, repeats included. 4 of the lowest paths were then tried in DFT. The record gives one that runs downhill from the gas if there is one, and otherwise the lowest, preferring those without side reactions. Each saddle has a negative curvature in DFT, and was followed down on both sides. A lower path, or another reaction altogether, may exist. Any barrier between the gas and the path's start wasn't searched for in DFT. Beside those counts, a second search from 26 new starts, with another learned potential, offered DFT one further path. The path that is given came from it. The lowest product was also sought by a second search, from new starts.", "clusters": "A value “on a cluster” is the slab's in HSE06-D3(BJ), plus the named method's less HSE06-D3(BJ)'s on H16F2Ge7, which is cut from each structure around the reacting atoms, with H on its 15 cut bonds. A gas is its own cluster. Those runs are PySCF's, all-electron and scalar-relativistic (X2C), with density fitting and no counterpoise correction. The functionals are in x2c-TZVPPall with added diffuse functions, and the VV10 and rVV10 terms are evaluated on densities that were converged without them. Whatever the cluster leaves out, such as most of a molecule's binding by dispersion, stays the hybrid's. As a test of the cut, the change from r²SCAN+rVV10 to HSE06-D3(BJ) in the barrier differs by 0.10 eV between cluster and slab, or 8% of that value. In six steps of deposition, ωB97M-V's values on a cluster lay a mean 0.07 eV (6%) from its values on the whole slab in our DFT code, mostly binding more, and 0.19 eV (25%) for one adsorption.", "zero_point_terms": "They are harmonic, from the vibrations of 10 atoms at and around the reacting bonds, with all the others held. DFT's are from central differences of 0.03 Å, which soften the turning of an X–H, so that a free H₂'s or HF's reads up to about 200i cm⁻¹. "}, "known_errors": ["Where 17 saddles from the same search were set against experiments, mostly for small molecules on silicon and metals, r²SCAN+rVV10's energy from the gas was off by 0.38 eV on average (70% of their mean size), and too low in 16. Against seven measured activation energies of eliminations from silanes, halodisilanes and germanes in the gas, r²SCAN+rVV10 with zero-point terms was off by 0.18 eV on average (8%), and missed our mark on the changes between like reactions (0.28 eV off, or about 100% of their mean size). On those molecules ωB97M-V (7%) and CCSD(T) (5%) met our marks. The highest step of one atom's removal didn't predict the measured activation energies of eight whole etches of Si and SiO₂, and missed our mark. Three of those, all by halogens or their atoms, had a stage for which no path to a stable product was found, and the other five were off by 0.8 eV on average (about 80%). These checks, and any counts of repeated searches, are from calculations in our DFT code, another code. The quickest 26 of 28 steps that were searched afresh in both codes had the same sort of outcome, though in one a search found only a part of the path. Their r²SCAN+rVV10 barriers and other energies differed by a mean 0.018 eV (under 2%), and by at most 0.05 eV but for two reaction energies (0.13 and 0.28 eV), whose searches probably found different products. The other 2 weren't compared.", "In a random 44 steps with a whole barrier, a harder search from another seed moved that by a mean 0.04 eV (3%), and lowered no highest saddle by over 0.05 eV, but in two it found only a barrier 0.3 or 0.5 eV (5 or 48%) higher. Of eight with a partial or stray path, it lowered one by 1.05 eV (75% of those barriers' mean). Of 11 with no barrier, it gave a saddle in one. ", "Energies are electronic ones, extrapolated to no smearing, with no zero-point, thermal or entropy terms and no spin–orbit coupling. They hold for this slab and coverage, and the slab's size wasn't varied for this case."], "reacting_bonds": {"mechanism_searched": "The reacting Ge atom gains F, and the Ge atom from which it parts gains H.", "site_and_mechanism": "directly", "bonds_to_form": ["Ge49–F85", "Ge45–H86"], "bonds_to_break": ["F85–H86", "Ge49–Ge45"]}, "outcome": "One saddle was found on the path.", "values": [{"quantity": "barrier", "definition": "The energy of the saddle less that of the adsorbed complex. The path itself starts 0.30 eV above the latter, and no barrier between those two was calculated.", "eV": {"r²SCAN+rVV10": 1.29, "HSE06-D3(BJ)": 1.48, "rev-vdW-DF2": 0.99, "RPBE": 1.13, "ωB97M-V on a cluster": 1.58}, "agreement": "The slab's 3 methods with dispersion span 0.49 eV, or 38% of r²SCAN+rVV10's value.", "zero_point_term_to_add_eV": {"r²SCAN+rVV10": -0.05}}, {"quantity": "saddle's energy from the gas", "definition": "The energy of the saddle less that of the reactants apart. It's negative where the saddle lies below the gas's level.", "eV": {"r²SCAN+rVV10": 0.87, "HSE06-D3(BJ)": 1.2, "rev-vdW-DF2": 0.69, "RPBE": 1.16, "ωB97M-V on a cluster": 1.26}, "agreement": "The slab's 3 methods with dispersion agree on the sign, and span 0.51 eV, or 59% of r²SCAN+rVV10's value. RPBE, without dispersion, has the same sign as r²SCAN+rVV10.", "zero_point_term_to_add_eV": {"r²SCAN+rVV10": 0.02}}, {"quantity": "reverse barrier", "definition": "The energy of the saddle less that of the path's end.", "eV": {"r²SCAN+rVV10": 0.96, "HSE06-D3(BJ)": 0.95, "rev-vdW-DF2": 0.71, "RPBE": 0.92, "ωB97M-V on a cluster": 1.16}, "agreement": "The slab's 3 methods with dispersion span 0.25 eV, or 26% of r²SCAN+rVV10's value.", "zero_point_term_to_add_eV": {"r²SCAN+rVV10": 0.02}}, {"quantity": "largest rise", "definition": "Each method's own largest rise from one state to a later one, between the reactants and the products, among the states that it calculated. In r²SCAN+rVV10 it's from the adsorbed complex to the saddle.", "eV": {"r²SCAN+rVV10": 1.29, "HSE06-D3(BJ)": 1.48, "rev-vdW-DF2": 0.99, "RPBE": 1.16, "ωB97M-V on a cluster": 1.58}, "agreement": "The slab's 3 methods with dispersion span 0.49 eV, or 38% of r²SCAN+rVV10's value.", "zero_point_term_to_add_eV": {"r²SCAN+rVV10": -0.05}}, {"quantity": "adsorption energy", "definition": "The energy of the adsorbed complex less that of the reactants apart. It's negative where the gas binds, before it reacts. Only places near the reacting sites were searched.", "eV": {"r²SCAN+rVV10": -0.42, "HSE06-D3(BJ)": -0.28, "rev-vdW-DF2": -0.3, "RPBE": 0.03, "ωB97M-V on a cluster": -0.33}, "agreement": "The slab's 3 methods with dispersion agree on the sign, and span 0.14 eV, or 33% of r²SCAN+rVV10's value.", "zero_point_term_to_add_eV": {"r²SCAN+rVV10": 0.07}}, {"quantity": "reaction energy", "definition": "The energy of the path's end less that of the reactants apart. It's negative where the step releases energy. The product is the minimum in which this path ends, and may not be the lowest.", "eV": {"r²SCAN+rVV10": -0.09, "HSE06-D3(BJ)": 0.25, "rev-vdW-DF2": -0.03, "RPBE": 0.24, "ωB97M-V on a cluster": 0.1}, "agreement": "The slab's 3 methods with dispersion disagree on the sign, and span 0.34 eV. RPBE, without dispersion, has the opposite sign to r²SCAN+rVV10. ωB97M-V on a cluster has the opposite sign to r²SCAN+rVV10.", "zero_point_term_to_add_eV": {"r²SCAN+rVV10": 0.0}}], "rate_constants": {"about": "log₁₀ of rates in s⁻¹ over one saddle at one site, by harmonic transition-state theory. Each takes its method's energies, and r²SCAN+rVV10's quantum vibrations of the atoms that the zero-point terms cover, with those under 50 cm⁻¹ raised to that. The spread is that of the methods with dispersion. It isn't the whole error, since tunnelling, other paths, anharmonic motion and the other atoms' entropy are left out. None is given where a barrier is too low for the theory, or from a molecule that the method binds by under 3kT. They haven't been checked against measurements, and aren't rates of growth or etching.", "tables": [{"of": "From the gas over the saddle. It's for a free site and an ideal gas at 1 Torr, and holds while adsorbed molecules mostly desorb again. None is given where they would mostly fill the site.", "rates": [{"celsius": 25, "log10_per_second": {"r²SCAN+rVV10": -11.8, "HSE06-D3(BJ)": -17.3, "rev-vdW-DF2": -8.7, "RPBE": -16.7, "ωB97M-V on a cluster": -18.3}, "spread_in_decades": 9.6}, {"celsius": 250, "log10_per_second": {"r²SCAN+rVV10": -5.3, "HSE06-D3(BJ)": -8.5, "rev-vdW-DF2": -3.5, "RPBE": -8.1, "ωB97M-V on a cluster": -9.0}, "spread_in_decades": 5.5}, {"celsius": 600, "log10_per_second": {"r²SCAN+rVV10": -1.8, "HSE06-D3(BJ)": -3.7, "rev-vdW-DF2": -0.7, "RPBE": -3.4, "ωB97M-V on a cluster": -4.0}, "spread_in_decades": 3.3}]}, {"of": "From the adsorbed complex over the saddle. The molecule can desorb instead, so this doesn't rank gases by how readily they react.", "rates": [{"celsius": 25, "log10_per_second": {"r²SCAN+rVV10": -8.4, "HSE06-D3(BJ)": -11.5, "rev-vdW-DF2": -3.3, "RPBE": null, "ωB97M-V on a cluster": -13.3}, "spread_in_decades": 10.0}, {"celsius": 250, "log10_per_second": {"r²SCAN+rVV10": 0.7, "HSE06-D3(BJ)": -1.0, "rev-vdW-DF2": 3.6, "RPBE": null, "ωB97M-V on a cluster": -2.1}, "spread_in_decades": 5.7}, {"celsius": 600, "log10_per_second": {"r²SCAN+rVV10": 5.6, "HSE06-D3(BJ)": null, "rev-vdW-DF2": 7.3, "RPBE": null, "ωB97M-V on a cluster": 3.9}}]}, {"of": "Backwards from the path's end over the saddle.", "rates": [{"celsius": 25, "log10_per_second": {"r²SCAN+rVV10": -3.8, "HSE06-D3(BJ)": -3.6, "rev-vdW-DF2": 0.4, "RPBE": -3.1, "ωB97M-V on a cluster": -7.1}, "spread_in_decades": 7.5}, {"celsius": 250, "log10_per_second": {"r²SCAN+rVV10": 3.6, "HSE06-D3(BJ)": 3.7, "rev-vdW-DF2": 6.0, "RPBE": 4.0, "ωB97M-V on a cluster": 1.7}, "spread_in_decades": 4.3}, {"celsius": 600, "log10_per_second": {"r²SCAN+rVV10": 7.5, "HSE06-D3(BJ)": 7.6, "rev-vdW-DF2": 8.9, "RPBE": 7.7, "ωB97M-V on a cluster": 6.4}, "spread_in_decades": 2.5}]}]}, "notes": ["A separate search over sites and conformers found no product of this equation alone that lies more than 0.05 eV below this path's."], "states": {"about": "All of these are r²SCAN+rVV10's, unless a key names another method. An atom's number is its place in the cell, and a bonded neighbour is any atom within about 1.3 times the sum of the covalent radii, which at a saddle can be a mere contact. Energies count from the surface before the step, with any arriving gas far away. An imaginary wavenumber is from DFT's curvature along a direction that the optimiser's model gave, so its size is roughly a lower limit. Stiff vibrations are the harmonic ones above 1300 cm⁻¹, of the atoms around the reacting bonds alone. A slab's gap and edges are those of the whole thin slab at its k-points, surface states and underside included, so they aren't the material's own. Those points omit Γ, so they can overstate even the slab's gap, and serve only to compare states. Where a molecule has no bound empty level, its LUMO is a state of its box. The dipole is the whole cell's, and is positive where its positive end is on top. Bader's charges are left out where their basins were doubtful, and on a slab with covalent bonds between like atoms, where their signs can mislead. Hirshfeld's are on another scale, and are usually several times smaller. ", "in_order": [{"state": "the surface before the step", "is": "a minimum", "lengths_Å": {"Ge49–Ge45": 2.45}, "bonded_neighbours_Å": {"Ge45": "Ge28 2.45, Ge37 2.45, Ge39 2.45, Ge49 2.45", "Ge49": "F73 1.74, Ge55 2.43, Ge57 2.43, Ge45 2.45"}, "hirshfeld_charges_e": {"Ge45": 0.0, "Ge49": 0.21}, "gap_eV": {"r²SCAN+rVV10": 2.06, "HSE06-D3(BJ)": 2.43}, "band_edges_from_the_vacuum_eV": {"r²SCAN+rVV10": {"highest_filled": -7.59, "lowest_empty": -5.52}, "HSE06-D3(BJ)": {"highest_filled": -7.88, "lowest_empty": -5.45}}, "dipole_e_Å": -1.97}, {"state": "the arriving gas", "is": "a molecule of HF", "lengths_Å": {"F85–H86": 0.92}, "stiff_vibrations_per_cm": [4055], "bonded_neighbours_Å": {"F85": "H86 0.92", "H86": "F85 0.92"}, "hirshfeld_charges_e": {"F85": -0.22, "H86": 0.22}, "homo_lumo_gap_eV": {"r²SCAN+rVV10": 9.72, "HSE06-D3(BJ)": 10.73}}, {"state": "the adsorbed complex", "is": "a minimum off the path, the lowest that was found with the gas whole, which may lie at another site", "energy_eV": -0.42, "lengths_Å": {"F85–H86": 0.93, "F85–Ge55": 2.82, "H86–F80": 2.05}, "stiff_vibrations_per_cm": [3845], "bonded_neighbours_Å": {"Ge55": "F79 1.73, Ge49 2.43, Ge53 2.43, Ge38 2.49", "F80": "Ge56 1.77", "F85": "H86 0.93", "H86": "F85 0.93"}, "hirshfeld_charges_e": {"Ge55": 0.21, "F80": -0.2, "F85": -0.17, "H86": 0.18}, "gap_eV": {"r²SCAN+rVV10": 2.06, "HSE06-D3(BJ)": 2.42}, "dipole_e_Å": -1.91}, {"state": "the path's start", "is": "a minimum", "energy_eV": -0.13, "lengths_Å": {"Ge49–F85": 2.92, "Ge45–H86": 3.53, "F85–H86": 0.95, "Ge49–Ge45": 2.51}}, {"state": "the saddle", "is": "a saddle", "energy_eV": 0.87, "lengths_Å": {"Ge49–F85": 2.16, "Ge45–H86": 2.44, "F85–H86": 0.96, "Ge49–Ge45": 4.0}, "angles_deg": {"H86–F85–Ge49": 109, "Ge45–Ge49–F85": 56, "F85–H86–Ge45": 154, "Ge49–Ge45–H86": 40}, "stiff_vibrations_per_cm": [3224], "bonded_neighbours_Å": {"Ge45": "Ge37 2.49, Ge39 2.49, Ge28 2.50", "Ge49": "F73 1.71, F85 2.16, Ge55 2.47, Ge57 2.47", "F85": "H86 0.96, Ge49 2.16", "H86": "F85 0.96"}, "hirshfeld_charges_e": {"Ge45": -0.07, "Ge49": 0.39, "F85": -0.08, "H86": 0.15}, "gap_eV": {"r²SCAN+rVV10": 1.66, "HSE06-D3(BJ)": 2.02}, "dipole_e_Å": -1.65}, {"state": "the path's end", "is": "a minimum", "energy_eV": -0.09, "lengths_Å": {"Ge49–F85": 1.74, "Ge45–H86": 1.54, "F85–H86": 2.41, "Ge49–Ge45": 4.19}, "stiff_vibrations_per_cm": [2042], "bonded_neighbours_Å": {"Ge45": "H86 1.54, Ge28 2.44, Ge37 2.44, Ge39 2.44", "Ge49": "F73 1.72, F85 1.74, Ge55 2.47, Ge57 2.47", "F85": "Ge49 1.74", "H86": "Ge45 1.54"}, "hirshfeld_charges_e": {"Ge45": 0.06, "Ge49": 0.4, "F85": -0.21, "H86": -0.07}, "gap_eV": {"r²SCAN+rVV10": 2.05, "HSE06-D3(BJ)": 2.41}, "dipole_e_Å": -1.96}]}, "structures": {"about": "Positions in Å of the reacting groups and the atoms that hold them, with the vacuum along +z. The minima and saddles are r²SCAN+rVV10's. The slab is periodic in its plane, so two bonded atoms may be printed a cell apart.", "the path's start": "Ge28 6.00 1.39 11.29; Ge37 4.01 -1.42 13.29; Ge39 7.99 -1.43 13.32; Ge45 6.00 0.03 13.36; Ge49 5.98 1.61 15.31; Ge55 3.96 2.91 15.15; Ge57 8.04 2.88 15.20; F73 5.80 1.01 16.94; F85 6.10 -1.24 15.96; H86 5.40 -1.23 16.61", "the saddle": "Ge28 6.00 1.34 11.35; Ge37 4.15 -1.39 13.23; Ge39 7.85 -1.40 13.24; Ge45 6.00 0.23 13.59; Ge49 6.00 3.07 16.41; Ge55 3.81 3.09 15.26; Ge57 8.18 3.09 15.26; F73 6.00 3.33 18.10; F85 6.00 0.95 16.84; H86 6.00 0.45 16.02", "the path's end": "Ge28 6.00 1.40 11.21; Ge37 4.01 -1.45 13.27; Ge39 7.99 -1.45 13.27; Ge45 6.00 -0.04 13.18; Ge49 6.00 2.48 16.53; Ge55 3.91 3.04 15.35; Ge57 8.09 3.04 15.35; F73 6.01 3.12 18.13; F85 6.00 0.76 16.79; H86 6.00 0.94 14.38"}, "run_times": ["search for the step's paths with the learned potential PET-MAD and D3(BJ) (86 atoms): 2,400 s on 16 vCPUs (AMD EPYC).", "starts for a second search with the learned potential PET-MAD and D3(BJ) (86 atoms): 234 s on 8 vCPUs (AMD EPYC).", "searches for saddles and their ends with a learned potential, and not DFT (86 atoms): 113 s on one shared H100.", "single points on a second search's paths with the learned potential PET-MAD and D3(BJ) (86 atoms): 39 s on 4 vCPUs (AMD EPYC).", "search for the lowest product with the learned potential PET-MAD and D3(BJ) (86 atoms): 113 s on 16 vCPUs (Intel Xeon).", "first guesses at the step's saddles with the learned potential PET-MAD and D3(BJ) (86 atoms): 152 s on 16 vCPUs (Intel Xeon).", "relaxations with a learned potential, and not DFT (86 atoms): 29 s on one shared H100.", "checks of the proposed structures with the learned potential PET-MAD and D3(BJ) (86 atoms): 20 s on 8 vCPUs (AMD EPYC).", "single points of a molecule or a capped cluster in HSE06-D3(BJ), ωB97M-V, r²SCAN+rVV10, in a triple-zeta basis, in PySCF, 4 runs (23 to 25 atoms): 218 to 384 s each on 16 vCPUs (AMD EPYC, Intel Xeon).", "single points of a molecule or a capped cluster in HSE06-D3(BJ), ωB97M-V, r²SCAN+rVV10, in a triple-zeta basis, in PySCF (2 atoms): 10 s on 8 vCPUs (AMD EPYC)."]}